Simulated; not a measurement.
{"formula": "Cu2HgSiTe2Se2", "space_group": "Fmm2", "property": "electronic permittivity and Born charges", "method": {"name": "HSE06 perturbation theory, with the ions held, on the structure from r²SCAN+rVV10", "program": "dft", "known_error": "In our tests of HSE06 on 19 crystals without moments, the electronic permittivity was typically 2% from the measured one, and at worst 35% too low."}, "notes": ["The structure's stability wasn't tested in HSE06.", "The remaining notes are on the crystal's structure and ground state.", "r²SCAN+rVV10 puts Cu's and Ag's filled d levels too high, so such a compound's gap is typically 0.6 to 1.1 eV too narrow, and can close.", "With spin–orbit coupling a gap in r²SCAN+rVV10 is usually too narrow, so it needn't be nearer the real one than the gap without."], "caution": "Some of these results are doubtful; see the notes after them.", "structure": {"cell": {"a": 8.385, "b": 8.45, "c": 11.228}, "sites": [["Cu", "8b", 0.25, 0.25, 0], ["Hg", "4a", 0, 0, 0.2388], ["Si", "4a", 0, 0, 0.7257], ["Te", "8c", 0, 0.2257, 0.873], ["Se", "8d", 0.2225, 0, 0.6039]], "relaxed_in": "r²SCAN+rVV10", "starting_structure": "a calculated one from the Open Quantum Materials Database"}, "values": {"electronic_permittivity": null, "refractive_index": null, "principal_refractive_indices": null, "birefringence": null, "reflectance_below_the_gap": null, "electronic_polarisability_Å3_per_formula_unit": null, "electronic_permittivity_tensor": null, "born_charges_e": null}, "ground_state": {"method": "r²SCAN+rVV10", "program": "dft", "energy_above_hull_meV_per_atom": 37, "magnetic_order": "none"}, "notes_on_the_results": {"notes": ["The numbers that follow are only as calculated, and are too unsure to count as results. The response to a field didn't converge with the k-points of our usual mesh, and no finer one was run.", "Electronic permittivity ε∞, with the ions held: 8.35 along a, 9.93 along b and 8.35 along c, with a mean of 8.88. Well below the gap and above the vibrations, the mean gives a refractive index of 2.979, and the birefringence is 0.261.", "Born charges in e, as means over directions: Cu +0.93, Hg +2.80 (principal values +2.05, +3.17 and +3.17), Si +2.40 (principal values +2.19, +2.27 and +2.74), Te −1.45 (principal values −2.27, −1.36 and −0.72), Se −2.07 (principal values −3.05, −1.63 and −1.54).", "Where the gap without exact exchange is narrow or closed, as it is here, HSE06's electronic permittivity can be far off.", "Spin–orbit coupling closes the gap in r²SCAN+rVV10, so these values, which leave it out, may be far off."]}, "run_times": {"this_property": ["HSE06 single point (8 atoms, 45 k-points): 23 s on 16 vCPUs (AMD EPYC).", "HSE06 DFPT permittivity and Born charges with their ground state (8 atoms, 45 k-points): 17 min on 16 vCPUs (AMD EPYC).", "Together these used 4.5 vCPU-hours."]}}